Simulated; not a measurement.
{"material": "amorphous SiO₂/largely crystalline HfO₂ with an oxide layer of 75% Tm and 25% Po", "family": "dipole layers between amorphous silica and largely crystalline hafnia", "design": {"dopant": "Po", "codopant": "Tm", "share": 75}, "added_cations_1e14_per_cm2": {"Po": 1.81, "Tm": 5.44}, "method": "Learned potentials made this structure. NEP89 quenched the two films, and PET-MAD relaxed them, and then, with every mass set to 25 u, melted the middle of the stack at 5000 K, held it at 3200 K for 4.5 ps, cooled it to 1400 K in 9 ps and then to 100 K, and relaxed it. r²SCAN in our DFT code at 500 eV (PAW, Γ point, dipole correction) then relaxed it for up to 12 steps, towards 0.12 eV/Å. Atoms tagged 0 stayed where the potentials put them, and those tagged 2 moved as one body. The undoped stacks' and crystalline oxides' values were calculated beforehand in our DFT code, with the same PAW files. A threshold shift is the vacuum step of a blank, which is the same stack with a layer of HfO₂, less this stack's. The learned potential is poor for open 4f shells, so it melted Lu in place of Tm, and only the DFT relaxation tells the two apart. There Tm is trivalent, with its 4f electrons held in the core, so their levels are left out of the gap.", "check_against_measurements": "This method missed its check: for six elements, differences between mean shifts were 0.32 V off, where 0.25 was allowed and predicting no change gives 0.44. That supports a large change's direction, and not its size. The other quantities are unchecked. No measured shift was compared for Po. No measured shift was compared for Tm.", "limits": "There is no silicon channel, gate metal or fixed charge, and the layer was put at the interface by hand. The potentials have no explicit long-range electrostatics. PET-MAD's energies favour large dipoles more than r²SCAN's do, so it probably exaggerates differences between layers. The slab's free faces can set its gap. The melt's height is fixed by an assumed volume for each oxide, which the added thickness mostly repeats.", "note": "This is one small glass. Its step scatters from glass to glass by 0.6 to 1.2 V, depending on the layer, so only the mean of many is a prediction. A state's shares are as our DFT code divides it among the atoms, and another division would give other shares.", "caution": "Some of these results are doubtful; see the notes after them.", "zero_of_the_shifts": "The blank only adds HfO₂ to HfO₂, which should shift nothing, yet its vacuum step lies 0.26 ± 0.05 V from that of the stack with no layer, for an unknown cause. So the zero of these shifts is unsure by about that much, and those from the blank were mostly more negative than the measured ones.", "threshold_shift_of_all_cells_V": {"mean": -0.529, "standard_error": 0.073, "cells": 125, "mean_from_the_stack_with_no_layer": -0.262}, "r2SCAN": {"vacuum_step_hafnia_less_silica_eV": -0.857, "slab_gap_eV": 2.379, "highest_filled_state_shares": {"O": 0.94, "Si": 0.0, "Hf": 0.05, "Tm": 0.0, "Po": 0.0}, "lowest_empty_state_shares": {"O": 0.43, "Si": 0.01, "Hf": 0.02, "Tm": 0.01, "Po": 0.53}, "threshold_shift_V": -0.433, "largest_force_left_eV_per_angstrom": 0.039, "dopants": {"Po": {"effective_coordination_number": 2.94, "oxygen_bond_angstrom": 1.999, "share_of_its_oxygens_on_Si": 0.2, "share_of_its_oxygens_on_Hf": 0.2}, "Tm": {"effective_coordination_number": 4.63, "oxygen_bond_angstrom": 2.171, "share_of_its_oxygens_on_Si": 0.54, "share_of_its_oxygens_on_Hf": 0.42}}, "Si_O_Si_bridges": 40, "oxygens_on_one_Si": 16, "O_O_bonds": 0}, "structure_from_the_learned_potentials": {"cell_angstrom": [10.5, 10.5, 29.0], "elements": "O O O Si O Si Si Si Si O O O Si O O Si O O Si O Si O O Si O Si O Si O Si O O O O O Si O O Si O Si O O O O O O Si O O O O O O O Si O Si Si Si Si O Si O O O O O Si O O O O Hf O Hf Hf O O O O O O O O O Hf Hf O O O Hf O Hf O O O O Hf O Hf O O O Hf O Hf Hf O O O O Hf Hf Hf O Hf Hf O Hf O O O Hf Hf Hf O O O Hf O Hf O O O O O O O O Hf O O O Tm Po O Tm O Po O O Tm O O O O O Tm O Tm O O O Tm", "tags": "101001111001011111000011000010001111110101010010000100011110101101010100221221221222211121211122222122112111212212211112111122121221112121111222111111111111111111111", "positions_angstrom": [[2.315, 5.198, 10.485], [8.64, 5.703, 7.513], [2.025, 9.728, 9.099], [5.654, 4.928, 6.703], [6.681, 10.021, 8.812], [5.344, 0.378, 8.632], [6.138, 3.464, 16.413], [3.151, 5.242, 11.875], [1.415, 4.702, 9.209], [6.353, 4.644, 8.149], [8.553, 8.902, 7.394], [7.157, 4.715, 16.718], [1.719, 0.686, 8.494], [10.326, 1.205, 11.338], [7.932, 0.406, 12.32], [8.782, 0.761, 11.027], [9.559, 8.209, 19.632], [9.525, 3.831, 12.183], [2.967, 1.622, 5.925], [2.766, 3.223, 5.614], [8.082, 9.222, 8.892], [2.188, 3.916, 7.982], [7.733, 7.873, 9.803], [0.806, 2.371, 10.845], [8.873, 7.211, 5.366], [7.969, 4.474, 8.36], [9.904, 9.843, 5.354], [2.728, 4.519, 6.567], [8.379, 7.725, 12.39], [0.227, 0.651, 5.895], [0.451, 7.987, 6.735], [4.494, 1.259, 5.431], [6.905, 3.518, 11.997], [9.043, 10.091, 9.882], [8.313, 4.608, 9.91], [3.318, 8.818, 8.736], [1.855, 1.615, 9.824], [6.58, 6.016, 11.38], [8.563, 2.838, 5.972], [0.184, 6.837, 13.978], [8.208, 5.837, 5.942], [4.743, 0.935, 9.996], [2.876, 1.287, 7.519], [4.496, 1.182, 13.176], [8.455, 3.114, 7.586], [5.592, 3.574, 5.838], [2.442, 4.974, 13.306], [9.53, 8.482, 6.181], [0.432, 0.506, 7.51], [6.58, 5.996, 5.895], [1.726, 0.815, 5.232], [3.973, 8.199, 10.052], [4.114, 5.325, 6.829], [0.811, 6.047, 8.521], [7.326, 1.817, 5.556], [7.15, 7.536, 11.296], [10.416, 2.034, 14.584], [2.319, 8.685, 17.381], [4.266, 8.185, 11.629], [1.43, 6.865, 7.269], [8.321, 3.552, 11.15], [1.761, 5.754, 6.118], [5.936, 4.798, 12.25], [0.377, 3.627, 9.858], [8.563, 4.352, 5.286], [4.447, 4.194, 11.611], [5.712, 1.647, 7.67], [4.386, 9.721, 7.939], [5.797, 2.002, 6.099], [3.892, 6.66, 12.094], [2.737, 7.598, 7.9], [9.898, 2.016, 5.591], [8.178, 3.044, 21.954], [9.652, 10.043, 23.339], [9.147, 2.749, 17.846], [9.653, 3.043, 23.339], [1.814, 8.293, 22.236], [4.529, 7.69, 15.136], [0.447, 4.791, 23.706], [2.927, 6.543, 21.951], [6.356, 2.527, 17.828], [5.648, 6.545, 21.757], [8.506, 1.294, 23.767], [3.255, 4.793, 23.765], [8.176, 6.546, 21.955], [9.495, 1.278, 19.88], [5.494, 2.892, 19.66], [0.64, 6.646, 15.997], [0.447, 8.294, 23.709], [1.675, 4.938, 19.912], [5.647, 10.043, 21.758], [5.387, 9.792, 19.706], [1.346, 3.006, 17.98], [0.407, 6.706, 19.592], [0.401, 3.042, 21.751], [5.696, 1.293, 23.714], [2.93, 3.043, 21.95], [8.507, 8.295, 23.768], [4.401, 3.042, 23.341], [6.863, 1.326, 20.113], [7.065, 1.294, 22.243], [3.254, 1.294, 23.764], [6.633, 10.001, 18.044], [2.27, 0.698, 15.497], [7.066, 4.794, 22.241], [1.667, 8.498, 15.85], [5.556, 6.651, 19.606], [0.173, 9.993, 19.664], [0.398, 10.042, 21.752], [9.711, 4.87, 19.239], [0.399, 6.544, 21.752], [8.508, 4.796, 23.766], [8.143, 8.351, 18.098], [7.063, 8.295, 22.244], [1.816, 4.792, 22.236], [4.33, 8.221, 19.922], [8.995, 4.676, 17.259], [5.805, 8.633, 16.322], [3.776, 3.217, 18.784], [4.398, 10.043, 23.342], [0.184, 9.798, 13.524], [6.412, 4.72, 20.043], [1.513, 1.28, 20.052], [2.729, 4.722, 18.079], [1.815, 1.294, 22.235], [9.652, 6.544, 23.338], [3.86, 9.201, 17.351], [5.696, 4.792, 23.711], [4.148, 5.894, 18.517], [4.399, 6.542, 23.341], [5.651, 3.042, 21.757], [8.002, 1.175, 18.445], [7.788, 8.496, 16.133], [1.466, 8.359, 20.218], [3.254, 8.293, 23.763], [1.5, 9.953, 18.059], [0.447, 1.294, 23.706], [6.966, 8.32, 20.113], [6.39, 7.278, 17.87], [5.662, 10.2, 15.085], [0.109, 2.993, 19.542], [2.926, 10.044, 21.951], [8.175, 10.044, 21.955], [5.695, 8.293, 23.716], [4.05, 5.635, 14.923], [0.308, 0.292, 15.408], [8.236, 2.132, 10.349], [3.781, 1.987, 11.456], [9.261, 10.134, 17.994], [10.38, 8.113, 12.495], [1.766, 2.766, 12.073], [10.135, 4.822, 15.626], [6.502, 1.122, 13.776], [3.35, 9.168, 12.477], [4.355, 0.978, 19.589], [1.69, 7.221, 17.947], [4.622, 4.049, 16.29], [5.672, 5.104, 13.758], [2.736, 1.332, 18.304], [6.718, 2.544, 15.239], [0.45, 3.854, 13.72], [2.186, 5.42, 16.165], [9.659, 6.736, 17.451], [5.884, 8.448, 11.78], [3.689, 9.946, 14.385]]}, "structure_after_r2SCAN": {"cell_angstrom": [10.5, 10.5, 29.0], "elements": "O O O Si O Si Si Si Si O O O Si O O Si O O Si O Si O O Si O Si O Si O Si O O O O O Si O O Si O Si O O O O O O Si O O O O O O O Si O Si Si Si Si O Si O O O O O Si O O O O Hf O Hf Hf O O O O O O O O O Hf Hf O O O Hf O Hf O O O O Hf O Hf O O O Hf O Hf Hf O O O O Hf Hf Hf O Hf Hf O Hf O O O Hf Hf Hf O O O Hf O Hf O O O O O O O O Hf O O O Tm Po O Tm O Po O O Tm O O O O O Tm O Tm O O O Tm", "tags": "101001111001011111000011000010001111110101010010000100011110101101010100221221221222211121211122222122112111212212211112111122121221112121111222111111111111111111111", "positions_angstrom": [[2.352, 5.218, 10.429], [8.64, 5.703, 7.513], [2.055, 9.737, 9.105], [5.654, 4.928, 6.703], [6.681, 10.021, 8.812], [5.341, 0.36, 8.599], [6.238, 3.587, 16.138], [3.23, 5.277, 11.779], [1.42, 4.706, 9.192], [6.353, 4.644, 8.149], [8.553, 8.902, 7.394], [7.237, 4.855, 16.409], [1.719, 0.686, 8.494], [10.371, 1.175, 11.286], [8.002, 0.303, 12.188], [8.844, 0.741, 10.928], [9.734, 8.406, 19.371], [9.579, 3.74, 12.109], [2.967, 1.622, 5.925], [2.766, 3.223, 5.614], [8.082, 9.222, 8.892], [2.188, 3.916, 7.982], [7.762, 7.892, 9.808], [0.794, 2.4, 10.826], [8.873, 7.211, 5.366], [7.969, 4.474, 8.36], [9.904, 9.843, 5.354], [2.728, 4.519, 6.567], [8.438, 7.739, 12.374], [0.227, 0.651, 5.895], [0.451, 7.987, 6.735], [4.494, 1.259, 5.431], [6.934, 3.474, 11.909], [9.12, 10.088, 9.788], [8.346, 4.608, 9.896], [3.342, 8.823, 8.712], [1.85, 1.644, 9.798], [6.654, 6.024, 11.32], [8.563, 2.838, 5.972], [0.371, 6.975, 13.71], [8.208, 5.837, 5.942], [4.717, 0.889, 9.957], [2.876, 1.287, 7.519], [4.498, 1.229, 13.051], [8.455, 3.114, 7.586], [5.592, 3.574, 5.838], [2.543, 4.986, 13.202], [9.53, 8.482, 6.181], [0.432, 0.506, 7.51], [6.58, 5.996, 5.895], [1.726, 0.815, 5.232], [4.037, 8.217, 10.01], [4.114, 5.325, 6.829], [0.811, 6.047, 8.521], [7.326, 1.817, 5.556], [7.194, 7.559, 11.305], [10.497, 2.165, 14.549], [2.512, 8.804, 17.089], [4.306, 8.227, 11.595], [1.43, 6.865, 7.269], [8.364, 3.513, 11.091], [1.761, 5.754, 6.118], [6.005, 4.795, 12.153], [0.375, 3.646, 9.83], [8.563, 4.352, 5.286], [4.522, 4.24, 11.489], [5.712, 1.647, 7.67], [4.393, 9.714, 7.877], [5.797, 2.002, 6.099], [3.954, 6.69, 12.048], [2.737, 7.598, 7.9], [9.898, 2.016, 5.591], [8.344, 3.199, 21.632], [9.817, 10.198, 23.016], [9.276, 2.944, 17.559], [9.819, 3.198, 23.016], [1.98, 8.448, 21.913], [4.749, 7.781, 14.862], [0.613, 4.946, 23.384], [3.093, 6.698, 21.628], [6.499, 2.664, 17.544], [5.814, 6.7, 21.435], [8.672, 1.449, 23.445], [3.421, 4.948, 23.443], [8.342, 6.701, 21.632], [9.643, 1.448, 19.58], [5.638, 3.035, 19.361], [0.768, 6.8, 15.744], [0.612, 8.449, 23.387], [1.828, 5.111, 19.601], [5.813, 10.198, 21.435], [5.572, 9.955, 19.392], [1.488, 3.162, 17.655], [0.555, 6.877, 19.305], [0.566, 3.197, 21.428], [5.861, 1.448, 23.392], [3.095, 3.198, 21.628], [8.672, 8.45, 23.445], [4.567, 3.197, 23.018], [7.016, 1.464, 19.8], [7.23, 1.449, 21.92], [3.42, 1.449, 23.442], [6.835, 10.139, 17.732], [2.391, 0.892, 15.429], [7.232, 4.949, 21.918], [1.883, 8.636, 15.544], [5.721, 6.795, 19.271], [0.369, 10.175, 19.368], [0.564, 10.197, 21.429], [9.842, 5.031, 18.992], [0.564, 6.699, 21.43], [8.673, 4.951, 23.444], [8.348, 8.519, 17.84], [7.228, 8.45, 21.922], [1.982, 4.947, 21.913], [4.511, 8.38, 19.549], [9.054, 4.879, 17.041], [6.061, 8.721, 16.017], [3.892, 3.386, 18.585], [4.564, 10.198, 23.019], [0.129, 9.905, 13.551], [6.572, 4.871, 19.706], [1.676, 1.43, 19.705], [2.881, 4.871, 17.814], [1.981, 1.449, 21.912], [9.818, 6.699, 23.016], [4.038, 9.336, 16.965], [5.862, 4.948, 23.389], [4.33, 6.064, 18.128], [4.565, 6.697, 23.019], [5.816, 3.197, 21.434], [8.163, 1.346, 18.146], [8.044, 8.652, 15.838], [1.643, 8.512, 19.898], [3.42, 8.448, 23.441], [1.684, 10.066, 17.761], [0.612, 1.449, 23.384], [7.137, 8.469, 19.789], [6.644, 7.381, 17.571], [5.784, 10.316, 14.876], [0.26, 3.152, 19.229], [3.092, 10.199, 21.629], [8.341, 10.199, 21.632], [5.86, 8.448, 23.394], [4.139, 5.754, 14.734], [0.43, 0.451, 15.36], [8.282, 2.11, 10.268], [3.762, 2.03, 11.362], [9.463, 10.322, 17.684], [10.384, 8.336, 12.381], [1.775, 2.805, 12.026], [10.2, 5.023, 15.424], [6.548, 1.217, 13.533], [3.349, 9.195, 12.412], [4.529, 1.114, 19.188], [1.853, 7.363, 17.648], [4.693, 4.104, 16.065], [5.778, 5.092, 13.662], [2.907, 1.502, 17.907], [6.81, 2.644, 14.985], [0.542, 3.958, 13.642], [2.263, 5.532, 15.907], [9.817, 6.917, 17.228], [5.92, 8.46, 11.779], [3.75, 9.987, 14.34]]}, "notes_on_the_results": {"known_limit": "Where our DFT code holds a lanthanide's 4f shell in the core, it uses pslibrary's PAW files with an added f projector. That projector was set by agreement with VASP, so a repeat in VASP isn't wholly independent. "}, "run_times": ["melt and quench of 2 cells with the learned potential PET-MAD, 64 runs (165 atoms): 2,279 to 7,648 s each on 4 vCPUs (AMD EPYC, Intel Xeon).", "r²SCAN relaxation in our DFT code, 127 runs (165 atoms): 363 to 1,879 s each on 16 vCPUs (AMD EPYC, Intel Xeon).", "HSE06 single point in our DFT code, 4 runs (165 atoms): 775 to 1,304 s each on 16 vCPUs (AMD EPYC, Intel Xeon)."]}